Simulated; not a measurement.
{"molecule": "Zr(OH)3", "what": "The cross section and rate for the ionisation of trihydroxozirconium by electrons, with its polarisability, in the gas", "formula": "H3O3Zr", "ligands": {"OH": "hydroxo"}, "about": "Each species is calculated as one molecule in vacuum, in its lowest form found. Molecules are chosen to fill series, and some have never been made.", "series": ["The ions of M(OH)3, in the gas", "The ions of Zr(OH)2X, in the gas", "The ions of ZrX3, in the gas", "The ions of ZrF₃₋ₙ(OH)ₙ, in the gas", "The ions of ZrCl₃₋ₙ(OH)ₙ, in the gas", "The ions of Zr(NMe2)₃₋ₙ(OH)ₙ, in the gas", "The ions of Zr(OH)ₙ, in the gas"], "method": {"structure": "The lowest form found of the neutral, a doublet, from starts that the learned potential OrbMol-v2 proposed. It was relaxed in ωB97X-D3(BJ), in PySCF.", "cross_section": "The binary-encounter-Bethe (BEB) model of Kim and Rudd (Phys. Rev. A 50, 3954), a formula with no fitted constant, on the binding and kinetic energies of Hartree–Fock orbitals from PySCF 2.15.1. Those are in def2-TZVP. The level with the largest share (100%) of the orbital that ωB97X-D3(BJ)'s ion lacks is moved to ωB97M-V's vertical ionisation energy, as is any that lies above that, and the others keep Hartree–Fock's energies, which are often too deep. The rates depend strongly on those levels, so they're rougher than the peak. It's the total over all the ions that a collision gives, but leaves out excitation followed by autoionisation. Orbitals of like energies are listed together. Atoms beyond Ne have that basis uncontracted, and SBKJC core potentials, after Huo and Kim (Chem. Phys. Lett. 319, 576). Ionisation from those cores is left out.", "on_G₀W₀'s_levels": "The same sum, on ωB97X-D3(BJ)'s orbitals in that basis, with their binding energies from PySCF's G₀W₀ (density-fitted, by analytic continuation), and with no level moved. Each estimates a band of the photoelectron spectrum, without spin–orbit coupling, though beyond about 20 eV a real band often breaks up into satellites. Levels that DFT puts deeper than 40 eV only keep DFT's energies, and are marked so. A level's make-up is Löwdin's, in the free atoms' orbitals. Each spin has levels of its own, which only roughly stand for the ion's multiplets.", "dipole_and_polarisability": "ωB97M-V without its VV10 term, in PySCF, with all electrons in x2c-TZVPPall and diffuse functions. The polarisability is the electronic part alone, from the dipole in small static fields."}, "checks_against_measurements": ["On 1 measured peak cross section of a transition metal's compound, BEB on Hartree–Fock's levels is off by 0.30 Å² (2.0%), but that is too few to judge. BEB on G₀W₀'s levels is off by 9.7%.", "The rates, and the cross sections away from the peak, aren't checked.", "On 23 measured first photoelectron bands of transition metals' compounds (mostly closed shells), G₀W₀ is off by a mean of 0.25 eV (2.6%) and at most 0.7 eV, which passes the limit of 5% that was set beforehand. Their deeper levels aren't checked.", "On 16 measured polarisabilities (of hydrides, halides, three metallocenes and OsO4), ωB97M-V is off by a mean of 0.31 Å³ (3.6%), which passes the limit of 6% that was set beforehand, as do its trends. It had no case like this one, so this counts as unchecked."], "vertical_ionisation_energy_eV": {"ωB97M-V": 6.5, "PBE0-D3(BJ)": 6.56, "r²SCAN-D4": 6.54, "B2GP-PLYP-D3(BJ)": 6.52, "CCSD(T)": 6.56}, "Hartree–Fock_orbitals_[binding_eV,kinetic_eV,electrons]": [[7.2, 28.0, 1, "moved to the ionisation energy"], [12.9, 58.2, 4], [13.4, 55.5, 8], [17.8, 56.0, 4], [18.5, 53.1, 2], [33.9, 73.1, 4], [34.9, 73.9, 2], [39.8, 42.1, 1], [41.8, 41.9, 5], [68.3, 27.7, 2], [558.5, 794.4, 6]], "BEB_cross_section_Å²": {"8 eV": 0.307, "10 eV": 0.688, "12 eV": 0.992, "15 eV": 1.83, "20 eV": 3.69, "30 eV": 6.47, "50 eV": 8.94, "70 eV": 9.75, "100 eV": 9.82, "200 eV": 8.25, "500 eV": 5.08, "1000 eV": 3.14}, "its_peak": {"eV": 86, "Å²": 9.88}, "BEB_rate_coefficient_for_Maxwellian_electrons_m³_per_s": {"kT = 2 eV": {"value": 7.7e-16, "with_the_methods'_highest_and_lowest_ionisation_energies": [7.4e-16, 7.7e-16]}, "kT = 3 eV": {"value": 3.5e-15, "with_the_methods'_highest_and_lowest_ionisation_energies": [3.4e-15, 3.5e-15]}, "kT = 5 eV": {"value": 1.6e-14, "with_the_methods'_highest_and_lowest_ionisation_energies": [1.6e-14, 1.6e-14]}, "kT = 10 eV": {"value": 7e-14, "with_the_methods'_highest_and_lowest_ionisation_energies": [6.9e-14, 7e-14]}}, "on_G₀W₀'s_levels": {"G₀W₀_levels_[binding_eV,kinetic_eV,electrons,make-up]": [[6.4, 27.2, 1, "64% Zr 4d, 33% Zr 5s"], [11.4, 59.6, 4, "99% O 2p"], [12.0, 56.1, 8, "88% O 2p"], [16.3, 57.7, 4, "67% O 2p"], [17.0, 54.6, 2, "71% O 2p"], [29.6, 74.7, 6, "71% O 2s"], [36.1, 41.6, 1, "99% Zr 4p"], [37.2, 41.0, 5, "92% Zr 4p"], [60.3, 27.8, 2, "97% Zr 4s", "DFT's"], [522.3, 793.8, 6, "100% O 1s", "DFT's"]], "BEB_cross_section_Å²": {"8 eV": 0.356, "10 eV": 0.755, "12 eV": 1.15, "15 eV": 2.64, "20 eV": 4.94, "30 eV": 8.0, "50 eV": 10.7, "70 eV": 11.5, "100 eV": 11.5, "200 eV": 9.5, "500 eV": 5.79, "1000 eV": 3.56}, "its_peak": {"eV": 82, "Å²": 11.6}, "BEB_rate_coefficient_for_Maxwellian_electrons_m³_per_s": {"kT = 2 eV": 9.5e-16, "kT = 3 eV": 4.6e-15, "kT = 5 eV": 2.1e-14, "kT = 10 eV": 8.8e-14}, "agreement": "Its first level, at 6.37 eV, is 2% below ωB97M-V's vertical ionisation energy. Its peak is 18% above that on Hartree–Fock's levels, and its rate at kT = 3 eV is 28% above theirs."}, "in_ωB97M-V": {"dipole_moment_D": 0.0, "mean_polarisability_Å³": 9.52}, "atoms_in_ωB97X-D3(BJ)_Å": "Zr 0.000 0.000 0.000; O -0.278 -1.067 1.591; H -0.415 -1.593 2.373; O 1.190 -0.631 -1.390; H 1.776 -0.939 -2.075; O -0.911 1.696 -0.200; H -1.360 2.530 -0.296", "run_times": ["ωB97X-D3(BJ) relaxations of a neutral species, with its vibrations, and its single points in four functionals and with spin–orbit coupling, and its ions at that structure, its Hartree–Fock orbitals and its dipole in small fields, in PySCF (7 atoms): 592 s on 4 vCPUs (AMD EPYC).", "ωB97X-D3(BJ) single points of a neutral and its cation, with the neutral's Hartree–Fock orbitals and G0W0 levels, in PySCF (7 atoms): 32 s on 4 vCPUs (Intel Xeon)."]}